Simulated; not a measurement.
{"formula": "TiTe2", "space_group": "P-3m1", "property": "relaxed structure and ground state", "method": {"name": "revPBE", "program": "dft", "in_general": "The crystal is relaxed with density functional theory in a plane-wave PAW code, using revPBE, a GGA functional, with spin. DFT starts from a learned potential's guess (PET-MAD or PET-OMat) where that lies near the starting structure, and from the starting structure too where the guess goes far. A few collinear magnetic orders are tried wherever a moment survives, and the relaxation keeps the starting symmetry unless such an order lowers it. All this is at 0 K, for perfectly ordered crystals, without zero-point energy, spin–orbit coupling, a Hubbard U or long-range dispersion forces."}, "caution": "Some of these results are doubtful; see the notes after them.", "structure": {"cell": {"a": 3.796, "c": 10.017}, "sites": [["Ti", "1a", 0, 0, 0], ["Te", "2d", "1/3", "2/3", 0.1737]], "relaxed_in": "revPBE", "starting_structure": "a measured one from the Crystallography Open Database", "before_relaxation": {"space_group": "P-3m1", "cell": {"a": 3.777, "c": 6.498}, "sites": [["Ti", "1a", 0, 0, 0], ["Te", "2d", "1/3", "2/3", 0.2628]]}}, "values": {"volume_Å3_per_atom": 41.66, "density_g_per_cm3": 4.03, "formation_energy_eV_per_atom": -0.72, "band_gap_eV": 0.0, "magnetic_order": "none"}, "measured": ["The calculation began from the structure of COD 1008063 (Arnaud and Chevreton, Journal of Solid State Chemistry, 1981, doi:10.1016/0022-4596(81)90336-4)."], "notes_on_the_results": {"notes": ["Relaxed TiTe₂: space group P-3m1, 3 atoms in the primitive cell, 41.66 Å³ per atom, 4.03 g/cm³", "Neighbours: Ti has 6 Te at 2.80 Å [TiTe₆ octahedron, angles 85 to 95°]. Te has 3 Ti at 2.80 Å. The shortest Ti–Ti distance is 3.80 Å.", "The strongest bonds, judged by their lengths, form layers, and the shortest contact between those is Te–Te at 6.89 Å.", "DFT ends in this structure from a learned potential's guess, which lay near the starting structure.", "Formation energy: −0.720 eV per atom, from hcp Ti (space group P6_3/mmc) and trigonal Te (space group P3_121).", "Magnetism: no moments. No lower state came from starting with parallel or opposed spins.", "Band gap (revPBE): none, so it is a metal. The density of states at the Fermi level, averaged over about 0.1 eV, is 0.50 per eV per atom."], "on_the_method": {"caveats": ["Its layers, chains or molecules are all but unbound in this functional, so its volume probably depends on where the relaxation stopped."]}}, "run_times": {"this_calculation": ["revPBE single point, 10 runs: from 4 s (3 atoms, 400 k-points, light settings) to 8 s (6 atoms, 200 k-points, spin-polarised, light settings) on 4 vCPUs, summing to 60 s.", "revPBE relaxation, 2 runs (3 atoms): 14 s (400 k-points, 5 steps) and 24 s (576 k-points, 19 steps) on 4 vCPUs.", "revPBE relaxation (3 atoms, 1,944 k-points, 4 steps): 10 s on 16 vCPUs (AMD EPYC).", "revPBE single point with band energies (3 atoms, 432 k-points, bands at 235 k-points): 18 s on 4 vCPUs (AMD EPYC).", "Together these used 10 vCPU-minutes."]}}